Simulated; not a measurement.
{"material": "amorphous SiO₂/largely crystalline HfO₂ with an oxide layer of 50% Rb and 50% Tb", "family": "dipole layers between amorphous silica and largely crystalline hafnia", "design": {"dopant": "Rb", "codopant": "Tb", "share": 50}, "added_cations_1e14_per_cm2": {"Rb": 3.63, "Tb": 3.63}, "method": "Learned potentials made this structure. NEP89 quenched the two films, and PET-MAD relaxed them, and then, with every mass set to 25 u, melted the middle of the stack at 5000 K, held it at 3200 K for 4.5 ps, cooled it to 1400 K in 9 ps and then to 100 K, and relaxed it. r²SCAN in our DFT code at 500 eV (PAW, Γ point, dipole correction) then relaxed it for up to 12 steps, towards 0.12 eV/Å. Atoms tagged 0 stayed where the potentials put them, and those tagged 2 moved as one body. The undoped stacks' and crystalline oxides' values were calculated beforehand in our DFT code, with the same PAW files. A threshold shift is the vacuum step of a blank, which is the same stack with a layer of HfO₂, less this stack's. The learned potential is poor for open 4f shells, so it melted Y in place of Tb, and only the DFT relaxation tells the two apart. There Tb is trivalent, with its 4f electrons held in the core, so their levels are left out of the gap.", "check_against_measurements": "This method missed its check: for six elements, differences between mean shifts were 0.32 V off, where 0.25 was allowed and predicting no change gives 0.44. That supports a large change's direction, and not its size. The other quantities are unchecked. No measured shift was compared for Rb. No measured shift was compared for Tb.", "limits": "There is no silicon channel, gate metal or fixed charge, and the layer was put at the interface by hand. The potentials have no explicit long-range electrostatics. PET-MAD's energies favour large dipoles more than r²SCAN's do, so it probably exaggerates differences between layers. The slab's free faces can set its gap. The melt's height is fixed by an assumed volume for each oxide, which the added thickness mostly repeats.", "note": "This is one small glass. Its step scatters from glass to glass by 0.6 to 1.2 V, depending on the layer, so only the mean of many is a prediction. A state's shares are as our DFT code divides it among the atoms, and another division would give other shares.", "caution": "Some of these results are doubtful; see the notes after them.", "zero_of_the_shifts": "The blank only adds HfO₂ to HfO₂, which should shift nothing, yet its vacuum step lies 0.26 ± 0.05 V from that of the stack with no layer, for an unknown cause. So the zero of these shifts is unsure by about that much, and those from the blank were mostly more negative than the measured ones.", "threshold_shift_of_all_cells_V": {"mean": -1.155, "standard_error": 0.095, "cells": 125, "mean_from_the_stack_with_no_layer": -0.887}, "r2SCAN": {"vacuum_step_hafnia_less_silica_eV": 0.35, "slab_gap_eV": 3.789, "highest_filled_state_shares": {"O": 0.94, "Si": 0.0, "Hf": 0.06, "Tb": 0.0, "Rb": 0.0}, "lowest_empty_state_shares": {"O": 0.61, "Si": 0.06, "Hf": 0.22, "Tb": 0.07, "Rb": 0.04}, "threshold_shift_V": -1.441, "largest_force_left_eV_per_angstrom": 0.085, "dopants": {"Rb": {"effective_coordination_number": 6.93, "oxygen_bond_angstrom": 2.984, "share_of_its_oxygens_on_Si": 0.74, "share_of_its_oxygens_on_Hf": 0.43}, "Tb": {"effective_coordination_number": 5.29, "oxygen_bond_angstrom": 2.258, "share_of_its_oxygens_on_Si": 0.32, "share_of_its_oxygens_on_Hf": 0.79}}, "Si_O_Si_bridges": 43, "oxygens_on_one_Si": 10, "O_O_bonds": 0}, "structure_from_the_learned_potentials": {"cell_angstrom": [10.5, 10.5, 29.0], "elements": "O O O Si O O Si Si O O O O O O Si O O Si Si O O O Si O O Si Si Si Si O O O Si Si O O O O O O O O O Si O Si O O O O O O Si Si Si O Si O Si O Si O O Si O Si Si O O O O O O O Hf Hf O O O Hf O O O Hf O Hf Hf O O O O Hf O Hf O O Hf O Hf O Hf O O Hf O Hf O O O O O O Hf O O O O Hf Hf Hf O O O O O Hf O Hf O O O Hf Hf Hf O O Hf O Hf O O O O O Tb Tb O O O Tb O O O O Tb Rb Rb Rb O Rb", "tags": "0101010001001100011110011111000000101000011100110011001110000000111100112121111221111222211111112111122221221222211122112221111212112112212211211111111111111111", "positions_angstrom": [[1.491, 1.993, 8.668], [2.158, 4.232, 10.03], [9.067, 2.102, 5.162], [3.467, 9.026, 11.71], [9.126, 8.83, 7.32], [3.931, 8.54, 13.147], [10.117, 4.784, 8.044], [3.852, 3.66, 6.331], [1.049, 8.034, 7.387], [3.656, 0.111, 11.584], [8.272, 7.332, 5.32], [5.706, 0.946, 7.889], [7.128, 2.267, 9.499], [0.268, 10.181, 8.861], [5.2, 6.271, 6.946], [8.322, 10.027, 5.125], [3.523, 3.583, 7.891], [0.427, 1.107, 9.595], [0.794, 4.669, 10.762], [8.17, 3.708, 11.546], [8.933, 9.17, 11.627], [2.605, 4.09, 5.419], [10.39, 8.672, 8.323], [2.629, 2.294, 12.622], [10.35, 7.784, 9.684], [8.222, 2.366, 10.704], [7.693, 10.075, 11.411], [5.388, 5.591, 14.478], [1.323, 4.971, 5.794], [8.034, 4.657, 5.516], [4.728, 7.453, 5.94], [4.507, 6.543, 8.393], [7.152, 0.854, 8.64], [3.943, 8.838, 6.236], [2.298, 7.094, 9.456], [4.949, 4.838, 6.242], [10.116, 4.779, 9.64], [9.481, 3.463, 7.34], [6.614, 1.457, 5.444], [8.233, 0.871, 7.421], [0.058, 4.29, 5.054], [7.254, 10.188, 9.775], [1.008, 1.032, 11.12], [3.678, 7.793, 9.014], [1.112, 4.947, 7.422], [1.286, 8.006, 5.774], [9.562, 1.934, 9.838], [3.727, 2.246, 10.116], [4.82, 10.1, 5.809], [6.773, 6.34, 7.207], [5.517, 6.373, 13.088], [1.857, 8.61, 11.517], [9.26, 3.594, 5.723], [5.319, 1.043, 6.299], [2.697, 2.982, 9.125], [4.271, 8.382, 10.404], [3.816, 1.706, 11.652], [9.29, 6.03, 7.405], [9.034, 8.709, 5.695], [0.013, 8.662, 5.046], [8.076, 6.075, 6.323], [2.578, 8.879, 5.386], [1.52, 6.485, 5.297], [8.101, 0.973, 5.798], [6.489, 9.713, 12.525], [1.049, 2.093, 12.369], [1.196, 7.486, 10.561], [0.897, 6.142, 11.445], [3.565, 8.89, 7.815], [4.25, 2.17, 5.903], [5.158, 2.226, 12.305], [7.953, 1.183, 11.834], [6.973, 5.324, 23.248], [4.1, 4.602, 14.622], [4.261, 5.561, 23.348], [7.552, 8.602, 19.502], [7.289, 1.875, 17.724], [1.504, 10.157, 19.678], [10.394, 1.838, 18.326], [4.378, 1.658, 23.387], [8.285, 0.209, 23.389], [1.557, 7.759, 18.124], [2.286, 2.264, 16.83], [10.31, 8.466, 17.656], [0.142, 1.83, 13.637], [7.043, 7.251, 22.561], [1.479, 3.517, 21.778], [5.34, 7.274, 23.78], [0.059, 3.441, 23.367], [3.593, 10.214, 18.036], [9.213, 7.487, 19.07], [8.57, 5.532, 19.438], [5.266, 6.834, 15.596], [1.655, 0.689, 17.929], [8.397, 1.322, 21.047], [3.958, 6.924, 18.476], [9.636, 9.031, 23.183], [10.469, 5.151, 18.543], [2.009, 5.675, 18.811], [9.085, 3.905, 15.975], [8.578, 1.218, 19.08], [8.102, 8.009, 23.954], [8.388, 6.134, 21.416], [9.251, 5.06, 22.941], [5.768, 1.907, 21.954], [7.062, 3.408, 16.414], [2.792, 2.067, 22.305], [4.971, 5.348, 21.533], [6.384, 8.539, 17.768], [2.407, 4.973, 22.784], [3.056, 10.45, 23.546], [8.56, 8.964, 21.472], [6.463, 3.829, 21.799], [6.795, 4.81, 14.806], [3.428, 9.43, 21.178], [2.202, 4.064, 19.905], [10.334, 6.72, 23.427], [4.251, 8.888, 23.017], [5.745, 6.553, 17.722], [3.022, 8.658, 19.328], [4.708, 3.608, 23.862], [5.569, 10.468, 23.507], [8.096, 3.248, 22.846], [7.529, 3.899, 20.076], [9.937, 7.397, 16.092], [5.845, 8.329, 13.989], [5.202, 2.141, 15.969], [9.462, 1.753, 22.724], [9.577, 5.468, 13.89], [0.283, 0.303, 23.334], [5.278, 4.456, 17.295], [8.56, 6.15, 15.385], [6.905, 0.068, 21.881], [3.782, 3.598, 16.318], [8.915, 9.881, 18.421], [2.954, 7.301, 23.243], [1.765, 0.171, 21.814], [2.292, 6.994, 20.344], [1.371, 6.778, 22.035], [5.876, 8.722, 21.614], [0.473, 1.762, 21.258], [0.124, 5.107, 21.356], [0.913, 8.747, 22.15], [6.74, 0.002, 19.681], [5.664, 0.118, 17.339], [0.367, 3.589, 17.105], [7.664, 7.627, 14.418], [0.447, 3.581, 11.893], [2.263, 4.886, 16.939], [6.038, 1.155, 13.918], [6.765, 6.704, 19.507], [7.597, 2.213, 14.792], [5.711, 9.899, 15.247], [0.713, 10.05, 16.738], [9.042, 3.398, 13.625], [1.941, 6.746, 14.548], [9.807, 9.714, 14.146], [8.281, 6.598, 11.613], [7.657, 5.496, 17.361], [5.405, 4.636, 10.746]]}, "structure_after_r2SCAN": {"cell_angstrom": [10.5, 10.5, 29.0], "elements": "O O O Si O O Si Si O O O O O O Si O O Si Si O O O Si O O Si Si Si Si O O O Si Si O O O O O O O O O Si O Si O O O O O O Si Si Si O Si O Si O Si O O Si O Si Si O O O O O O O Hf Hf O O O Hf O O O Hf O Hf Hf O O O O Hf O Hf O O Hf O Hf O Hf O O Hf O Hf O O O O O O Hf O O O O Hf Hf Hf O O O O O Hf O Hf O O O Hf Hf Hf O O Hf O Hf O O O O O Tb Tb O O O Tb O O O O Tb Rb Rb Rb O Rb", "tags": "0101010001001100011110011111000000101000011100110011001110000000111100112121111221111222211111112111122221221222211122112221111212112112212211211111111111111111", "positions_angstrom": [[1.491, 1.993, 8.668], [2.228, 4.211, 10.024], [9.067, 2.102, 5.162], [3.539, 8.972, 11.72], [9.126, 8.83, 7.32], [4.078, 8.382, 13.086], [10.117, 4.784, 8.044], [3.852, 3.66, 6.331], [1.049, 8.034, 7.387], [3.718, 0.065, 11.688], [8.272, 7.332, 5.32], [5.706, 0.946, 7.889], [7.144, 2.259, 9.478], [0.312, 10.167, 8.839], [5.2, 6.271, 6.946], [8.322, 10.027, 5.125], [3.523, 3.583, 7.891], [0.464, 1.08, 9.599], [0.856, 4.648, 10.743], [8.22, 3.694, 11.456], [9.131, 9.208, 11.482], [2.605, 4.09, 5.419], [10.39, 8.672, 8.323], [2.763, 2.334, 12.537], [10.384, 7.757, 9.664], [8.256, 2.335, 10.663], [7.822, 10.019, 11.319], [5.672, 5.399, 14.242], [1.323, 4.971, 5.794], [8.034, 4.657, 5.516], [4.728, 7.453, 5.94], [4.507, 6.543, 8.393], [7.152, 0.854, 8.64], [3.943, 8.838, 6.236], [2.317, 7.098, 9.442], [4.949, 4.838, 6.242], [10.163, 4.76, 9.634], [9.481, 3.463, 7.34], [6.614, 1.457, 5.444], [8.233, 0.871, 7.421], [0.058, 4.29, 5.054], [7.301, 10.157, 9.718], [1.081, 0.998, 11.104], [3.69, 7.797, 9.011], [1.112, 4.947, 7.422], [1.286, 8.006, 5.774], [9.587, 1.884, 9.809], [3.763, 2.138, 10.051], [4.82, 10.1, 5.809], [6.773, 6.34, 7.207], [5.769, 6.227, 12.872], [1.918, 8.583, 11.523], [9.26, 3.594, 5.723], [5.319, 1.043, 6.299], [2.725, 2.944, 9.126], [4.311, 8.408, 10.365], [3.929, 1.658, 11.605], [9.29, 6.03, 7.405], [9.034, 8.709, 5.695], [0.013, 8.662, 5.046], [8.076, 6.075, 6.323], [2.578, 8.879, 5.386], [1.52, 6.485, 5.297], [8.101, 0.973, 5.798], [6.641, 9.55, 12.375], [1.188, 2.069, 12.342], [1.228, 7.479, 10.56], [0.961, 6.117, 11.417], [3.565, 8.89, 7.815], [4.25, 2.17, 5.903], [5.313, 2.148, 12.171], [8.002, 1.135, 11.778], [7.305, 5.082, 22.958], [4.404, 4.389, 14.356], [4.593, 5.32, 23.058], [7.897, 8.383, 19.228], [7.593, 1.702, 17.517], [1.759, 9.864, 19.359], [10.714, 1.641, 18.033], [4.71, 1.417, 23.097], [8.617, -0.032, 23.1], [1.925, 7.507, 17.716], [2.614, 2.05, 16.544], [10.672, 8.302, 17.447], [0.35, 1.812, 13.653], [7.375, 7.01, 22.272], [1.811, 3.276, 21.489], [5.672, 7.032, 23.491], [0.391, 3.2, 23.077], [3.892, 10.021, 17.794], [9.555, 7.266, 18.8], [8.928, 5.305, 19.185], [5.533, 6.616, 15.387], [1.982, 0.492, 17.658], [8.729, 1.08, 20.767], [4.268, 6.678, 18.275], [9.968, 8.79, 22.893], [10.782, 4.896, 18.233], [2.304, 5.422, 18.533], [9.308, 3.779, 15.766], [8.923, 1.032, 18.814], [8.434, 7.768, 23.664], [8.72, 5.893, 21.127], [9.584, 4.819, 22.652], [6.1, 1.666, 21.664], [7.326, 3.236, 16.248], [3.124, 1.826, 22.016], [5.304, 5.107, 21.243], [6.679, 8.312, 17.526], [2.739, 4.732, 22.495], [3.388, 10.209, 23.257], [8.892, 8.723, 21.183], [6.795, 3.588, 21.51], [7.084, 4.618, 14.554], [3.75, 9.19, 20.872], [2.551, 3.808, 19.603], [10.667, 6.479, 23.138], [4.583, 8.646, 22.727], [6.05, 6.345, 17.537], [3.32, 8.424, 19.025], [5.041, 3.367, 23.572], [5.901, 10.227, 23.218], [8.428, 3.007, 22.556], [7.882, 3.656, 19.777], [10.171, 7.312, 15.877], [6.051, 8.164, 13.862], [5.483, 1.952, 15.774], [9.795, 1.512, 22.434], [9.827, 5.38, 13.734], [0.616, 0.062, 23.045], [5.552, 4.26, 17.07], [8.813, 6.04, 15.219], [7.237, -0.173, 21.592], [4.073, 3.409, 16.061], [9.226, 9.694, 18.137], [3.286, 7.06, 22.953], [2.097, -0.07, 21.524], [2.476, 6.803, 20.002], [1.703, 6.537, 21.746], [6.208, 8.481, 21.324], [0.807, 1.521, 20.955], [0.444, 4.859, 21.046], [1.245, 8.506, 21.86], [7.059, -0.22, 19.405], [5.98, -0.06, 17.196], [0.673, 3.355, 16.746], [7.884, 7.5, 14.234], [0.515, 3.512, 11.826], [2.558, 4.684, 16.643], [6.232, 1.016, 13.781], [7.104, 6.494, 19.282], [7.859, 1.987, 14.662], [5.958, 9.725, 15.087], [1.063, 9.864, 16.454], [9.164, 3.325, 13.498], [2.254, 6.738, 14.623], [9.935, 9.69, 14.079], [8.398, 6.569, 11.535], [7.925, 5.318, 17.128], [5.477, 4.56, 10.652]]}, "notes_on_the_results": {"known_limit": "Where our DFT code holds a lanthanide's 4f shell in the core, it uses pslibrary's PAW files with an added f projector. That projector was set by agreement with VASP, so a repeat in VASP isn't wholly independent. "}, "run_times": ["melt and quench of 2 cells with the learned potential PET-MAD, 64 runs (160 atoms): 2,003 to 4,885 s each on 4 vCPUs (AMD EPYC, Intel Xeon).", "r²SCAN relaxation in our DFT code, 125 runs (160 atoms): 117 to 984 s each on 16 vCPUs (AMD EPYC, Intel Xeon).", "HSE06 single point in our DFT code, 4 runs (160 atoms): 508 to 634 s each on 16 vCPUs (AMD EPYC)."]}